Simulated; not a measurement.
{"formula": "NaLa2TaO6", "space_group": "P2_1/c", "property": "lattice thermal conductivity", "of": {"temperature_K": 600}, "method": {"name": "the phonons' Boltzmann equation with three-phonon, four-phonon and isotope scattering, and wave-like tunnelling between branches, on forces from r²SCAN", "program": "The DFT code, phono3py 4.13 and FourPhonon 1.3, with our own scripts for the force constants", "known_error": "In our tests near 300 K, some in PBEsol, crystals that were too anharmonic for this method or had imaginary modes came out at 0.3 to 4 times the measured value."}, "notes": ["The crystal is taken as perfectly ordered, and any mixing of its elements on one kind of site, as in a solid solution, would usually lower the conductivity, and greatly if their masses differ widely.", "Wavevectors q are in the reciprocal axes of the conventional cell.", "The values leave out spin–orbit coupling.", "The remaining notes are on the crystal's structure and ground state.", "In a wide-gap oxide of Ti, V, Nb, Ta, Mo or W, the gap in r²SCAN is typically 0 to 15% below the measured edge of absorption, by our tests."], "caution": "Some of these results are doubtful; see the notes after them.", "structure": {"cell": {"a": 5.692, "b": 5.975, "c": 9.882, "beta": 124.32}, "sites": [["Na", "2a", 0, 0, 0], ["La", "4e", 0.2293, 0.0587, 0.7456], ["Ta", "2d", 0.5, 0, 0.5], ["O", "4e", 0.1634, 0.1753, 0.4489], ["O", "4e", 0.2615, 0.7226, 0.4304], ["O", "4e", 0.3884, 0.0521, 0.2718]], "relaxed_in": "r²SCAN", "starting_structure": "a calculated one from the Materials Project"}, "values": {"conductivity_W_per_m_K": null}, "ground_state": {"method": "r²SCAN", "program": "dft", "energy_above_hull_meV_per_atom": 0, "magnetic_order": "none"}, "notes_on_the_results": {"notes": ["The conductivity isn't settled, since at 600 K the calculated widths of its phonons are on average 9.3% of their frequencies, and we trust this perturbation theory only up to 8%. The fitted force constants give no imaginary phonon.", "The solution itself came to 1.34 W/(m K), as a mean over directions. That and the figures below may be far off, and count as no values. In our tests, crystals that were too anharmonic mostly came out at 0.4 to 0.9 times their measured conductivities, but CuI at 4 times. The force constants were fitted to the forces in 70 randomly displaced supercells, with Born charges found by perturbation theory with r²SCAN.", "By direction, the solution came to 1.42 W/(m K) along a, 1.36 along b and 1.22 along c, and its principal values are 1.20, 1.36 and 1.46. The lowest lies 12° from c.", "The heat capacity is 2.82 MJ/(m³ K). In displacements as large as classical thermal motion's, the cubic forces are 22% of the harmonic ones. The strongest bonds set that figure, which says little of a loosely held atom. Over all the modes, most of which carry little heat, the phonons' widths are on average 9.3% of their frequencies. Four-phonon collisions make 18% of the scattering of those that carry the heat.", "Half of the heat is carried by phonons below 43 cm⁻¹, and nine tenths below 262, in a spectrum that reaches 740 and whose widest gap runs from 652 to 731. Half is carried by free paths of over 12 nm, in modes that hold 0.36% of the heat capacity. Half is carried by phonons that are faster than 2.5 km/s, and half by those that live longer than 3.6 ps. These medians follow whichever modes still carry the heat, so more scattering can raise them.", "By frequency, in steps of 50 cm⁻¹ from zero, the shares of the heat are 58, 23, 6, 1, 1, 2, 1 and 2%, with 5% above 400. By branch, counted from the lowest at each wavevector, the first 6 carry 22, 29, 24, 2, 1 and 1%, and the other 54 together 21%.", "These are the 8 modes with the largest shares of the heat on this mesh of 315 wavevectors, each with its number of equivalent wavevectors, its frequency, speed and lifetime, and their joint share: branch 3 at q = (0, 1/7, 0), ×2, 39 cm⁻¹, 4.7 km/s, 9.3 ps, 5.0%; branch 3 at q = (1/9, 0, −1/5), ×2, 38 cm⁻¹, 5.0 km/s, 6.8 ps, 3.7%; branch 2 at q = (0, 1/7, 0), ×2, 25 cm⁻¹, 3.0 km/s, 15 ps, 3.5%; branch 3 at q = (1/9, 0, 0), ×2, 41 cm⁻¹, 4.8 km/s, 6.7 ps, 3.4%; branch 2 at q = (0, 0, 1/5), ×2, 26 cm⁻¹, 3.0 km/s, 16 ps, 3.3%; branch 2 at q = (1/9, 1/7, −1/5), ×4, 31 cm⁻¹, 2.7 km/s, 9.4 ps, 2.8%; branch 3 at q = (1/9, 1/7, −1/5), ×4, 56 cm⁻¹, 4.5 km/s, 3.4 ps, 2.7%; branch 3 at q = (1/9, 1/7, 0), ×4, 56 cm⁻¹, 4.3 km/s, 3.6 ps, 2.6%. The modes nearest Γ also stand for the longer waves that the mesh misses, so their shares, and those of the lowest frequencies, depend on the mesh. The four-phonon rates are sampled at random, so the lifetime and share of a mode that is scattered mostly that way can be far off.", "It would be 13% higher without four-phonon scattering, the same with one isotope of each element, and the same by relaxation times, which treat every collision as resisting the flow. Tunnelling between modes gives 44% of it, or 0.59 W/(m K), which is left out of the shares of the heat above. Our own correction for the longest sound waves, which phono3py's mesh samples poorly, gives 11% of the conductivity. In grains of 100 nm, whose walls scatter every phonon, it is 1.22 W/(m K), or 91% as much. That includes 0.59 W/(m K) of tunnelling, which was calculated again with the walls' scattering added to the modes' widths. Of the heat in those grains, tunnelling aside, half is carried below 48 cm⁻¹ and nine tenths below 295, and the lowest three branches carry 70%. With tunnelling, the conductivity within such a grain is 1.31 W/(m K) along a, 1.22 along b and 1.12 along c. Tunnelling isn't calculated again for the mean values without four-phonon scattering and with one isotope of each element, but is held at 0.59 W/(m K).", "By the fitted force constants, the lowest optical mode at Γ is 63 cm⁻¹, with 44% of its kinetic energy on La, 41% on Ta and 14% on O; and the lowest mode of the waves that double the cell, at q = (0, 0, 1/2), is 52 cm⁻¹, moving the atoms mostly along a, with 48% of its kinetic energy on La, 36% on Ta and 15% on O. A mode can be low because its atoms are heavy, so these shares needn't show which atom is held most loosely.", "At 600 K its phonons are strongly damped. Heat then also shifts their frequencies, which is left out, and can change the value by a third or more.", "A separate calculation of its harmonic spectrum, by frozen waves, found no imaginary mode at its own wavevectors."]}, "run_times": {"this_property": ["Drawing of randomly displaced supercells: 2 s on 4 vCPUs (AMD EPYC).", "r²SCAN single point, 68 runs: from 11 s (100 atoms, 2 k-points) to 43 s (100 atoms, 6 k-points) on 16 vCPUs, summing to 20 min.", "r²SCAN single point, 6 runs: from 24 s (80 atoms, 2 k-points) to 27 s (60 atoms, 4 k-points) on 4 vCPUs (AMD EPYC), summing to 2.5 min.", "r²SCAN DFPT permittivity and Born charges with their ground state (20 atoms, 36 k-points, further k-points of its own for the field's response): 18 s on 16 vCPUs (Intel Xeon).", "phono3py and FourPhonon, phonon Boltzmann transport with three-phonon scattering and randomly sampled four-phonon processes, after a fit of force constants to given forces (20 atoms, 315 three-phonon q-points): 5.3 min on 16 vCPUs (AMD EPYC).", "Together these used 7.0 vCPU-hours."]}}